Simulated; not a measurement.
{"series": "on α-cristobalite SiO₂(101) with 4.9 single silanols per nm²: first a precursor of Si binds at O–H and loses NMe₂ as HNMe₂; and in this step an H atom takes the grafted group's Me, as CH₄", "what_changes": "the rest of the precursor", "about": "These values are gathered from the members' own records, and the series may have further members that aren't given here. A pair of members is compared in the methods that have both. The methods disagree on it if two put it in opposite orders, each by more than any stated margin, and it's otherwise too close to tell if one is within that margin. Signs are counted likewise. A percentage is null where the mean size is within the margin. Agreement between methods doesn't show that they're right.", "quantities": [{"quantity": "the barrier from the lowest earlier minimum on the surface to the saddle, in eV", "methods_and_checks": ["Plane-wave PAW DFT on slabs in the DFT code, with no zero-point terms. A learned potential proposed the structures, r²SCAN+rVV10 converged them, and any other method is a single point on those. This sort of step hasn't been checked against measurements. Where 17 of our saddles' energies from the gas were set against experiments, mostly for small molecules on silicon and metals, r²SCAN+rVV10 was off by 0.38 eV on average (70% of their mean size), and too low in 16. On the same structures the error was 0.30 eV (55%) in rev-vdW-DF2, 0.28 eV (51%) in RPBE. RPBE has no dispersion term, so can put a state that dispersion binds, as it does a large adsorbed molecule, far too high. The methods' agreement is therefore also counted without it. A value “on a cluster” is a hybrid's on the slab, corrected to the named method on a cluster that is cut from it, and so isn't independent of that hybrid's."], "members": [{"member": "SiMe₂(NMe₂)₂", "r²SCAN+rVV10": 1.1, "CCSD(T) on a cluster": 1.38, "HSE06-D3(BJ)": 1.21, "rev-vdW-DF2": 0.96, "RPBE": 1.0, "ωB97M-V": 1.35}, {"member": "SiMe₃(NMe₂)", "note": "Its own record lists a doubt.", "r²SCAN+rVV10": 0.84, "CCSD(T) on a cluster": 1.26, "HSE06-D3(BJ)": 1.0, "rev-vdW-DF2": 0.69, "RPBE": 0.86, "ωB97M-V": 1.24}], "agreement": {"margin": 0.03, "all methods but CCSD(T) on a cluster and RPBE": {"on_each_member's_sign": {"agree": 2, "disagree": 0}, "on_each_pair's_order": {"agree": 1, "disagree": 0}}, "all methods": {"on_each_member's_sign": {"agree": 2, "disagree": 0}, "on_each_pair's_order": {"agree": 1, "disagree": 0}}, "HSE06-D3(BJ) against r²SCAN+rVV10": {"on_each_member's_sign": {"agree": 2, "disagree": 0}, "on_each_pair's_order": {"agree": 1, "disagree": 0}, "mean_difference": 0.135, "mean_absolute_difference_as_percent_of_the_mean_size": 13.9, "mean_absolute_difference_in_changes_between_members_as_percent_of_their_mean_size": 19.2}, "rev-vdW-DF2 against r²SCAN+rVV10": {"on_each_member's_sign": {"agree": 2, "disagree": 0}, "on_each_pair's_order": {"agree": 1, "disagree": 0}, "mean_difference": -0.145, "mean_absolute_difference_as_percent_of_the_mean_size": 14.9, "mean_absolute_difference_in_changes_between_members_as_percent_of_their_mean_size": 3.8}, "ωB97M-V against r²SCAN+rVV10": {"on_each_member's_sign": {"agree": 2, "disagree": 0}, "on_each_pair's_order": {"agree": 1, "disagree": 0}, "mean_difference": 0.325, "mean_absolute_difference_as_percent_of_the_mean_size": 33.5, "mean_absolute_difference_in_changes_between_members_as_percent_of_their_mean_size": 57.7}, "CCSD(T) on a cluster against r²SCAN+rVV10": {"on_each_member's_sign": {"agree": 2, "disagree": 0}, "on_each_pair's_order": {"agree": 1, "disagree": 0}, "mean_difference": 0.35, "mean_absolute_difference_as_percent_of_the_mean_size": 36.1, "mean_absolute_difference_in_changes_between_members_as_percent_of_their_mean_size": 53.8}, "RPBE against r²SCAN+rVV10": {"on_each_member's_sign": {"agree": 2, "disagree": 0}, "on_each_pair's_order": {"agree": 1, "disagree": 0}, "mean_difference": -0.04, "mean_absolute_difference_as_percent_of_the_mean_size": 6.2, "mean_absolute_difference_in_changes_between_members_as_percent_of_their_mean_size": 46.2}}}, {"quantity": "the largest rise on the whole way from the reactants to the products, any desorption included, in eV", "methods_and_checks": ["Plane-wave PAW DFT on slabs in the DFT code, with no zero-point terms. A learned potential proposed the structures, r²SCAN+rVV10 converged them, and any other method is a single point on those. This sort of step hasn't been checked against measurements. Where 17 of our saddles' energies from the gas were set against experiments, mostly for small molecules on silicon and metals, r²SCAN+rVV10 was off by 0.38 eV on average (70% of their mean size), and too low in 16. On the same structures the error was 0.30 eV (55%) in rev-vdW-DF2, 0.28 eV (51%) in RPBE. RPBE has no dispersion term, so can put a state that dispersion binds, as it does a large adsorbed molecule, far too high. The methods' agreement is therefore also counted without it. A value “on a cluster” is a hybrid's on the slab, corrected to the named method on a cluster that is cut from it, and so isn't independent of that hybrid's."], "members": [{"member": "SiMe₂(NMe₂)₂", "r²SCAN+rVV10": 1.1, "CCSD(T) on a cluster": 1.4, "HSE06-D3(BJ)": 1.21, "rev-vdW-DF2": 0.96, "RPBE": 1.05, "ωB97M-V": 1.39}, {"member": "SiMe₃(NMe₂)", "note": "Its own record lists a doubt.", "r²SCAN+rVV10": 0.84, "CCSD(T) on a cluster": 1.26, "HSE06-D3(BJ)": 1.0, "rev-vdW-DF2": 0.69, "RPBE": 0.86, "ωB97M-V": 1.24}], "agreement": {"margin": 0.03, "all methods but CCSD(T) on a cluster and RPBE": {"on_each_member's_sign": {"agree": 2, "disagree": 0}, "on_each_pair's_order": {"agree": 1, "disagree": 0}}, "all methods": {"on_each_member's_sign": {"agree": 2, "disagree": 0}, "on_each_pair's_order": {"agree": 1, "disagree": 0}}, "HSE06-D3(BJ) against r²SCAN+rVV10": {"on_each_member's_sign": {"agree": 2, "disagree": 0}, "on_each_pair's_order": {"agree": 1, "disagree": 0}, "mean_difference": 0.135, "mean_absolute_difference_as_percent_of_the_mean_size": 13.9, "mean_absolute_difference_in_changes_between_members_as_percent_of_their_mean_size": 19.2}, "rev-vdW-DF2 against r²SCAN+rVV10": {"on_each_member's_sign": {"agree": 2, "disagree": 0}, "on_each_pair's_order": {"agree": 1, "disagree": 0}, "mean_difference": -0.145, "mean_absolute_difference_as_percent_of_the_mean_size": 14.9, "mean_absolute_difference_in_changes_between_members_as_percent_of_their_mean_size": 3.8}, "ωB97M-V against r²SCAN+rVV10": {"on_each_member's_sign": {"agree": 2, "disagree": 0}, "on_each_pair's_order": {"agree": 1, "disagree": 0}, "mean_difference": 0.345, "mean_absolute_difference_as_percent_of_the_mean_size": 35.6, "mean_absolute_difference_in_changes_between_members_as_percent_of_their_mean_size": 42.3}, "CCSD(T) on a cluster against r²SCAN+rVV10": {"on_each_member's_sign": {"agree": 2, "disagree": 0}, "on_each_pair's_order": {"agree": 1, "disagree": 0}, "mean_difference": 0.36, "mean_absolute_difference_as_percent_of_the_mean_size": 37.1, "mean_absolute_difference_in_changes_between_members_as_percent_of_their_mean_size": 46.2}, "RPBE against r²SCAN+rVV10": {"on_each_member's_sign": {"agree": 2, "disagree": 0}, "on_each_pair's_order": {"agree": 1, "disagree": 0}, "mean_difference": -0.015, "mean_absolute_difference_as_percent_of_the_mean_size": 3.6, "mean_absolute_difference_in_changes_between_members_as_percent_of_their_mean_size": 26.9}}}, {"quantity": "the saddle's energy from the gas, in eV", "methods_and_checks": ["Plane-wave PAW DFT on slabs in the DFT code, with no zero-point terms. A learned potential proposed the structures, r²SCAN+rVV10 converged them, and any other method is a single point on those. This sort of step hasn't been checked against measurements. Where 17 of our saddles' energies from the gas were set against experiments, mostly for small molecules on silicon and metals, r²SCAN+rVV10 was off by 0.38 eV on average (70% of their mean size), and too low in 16. On the same structures the error was 0.30 eV (55%) in rev-vdW-DF2, 0.28 eV (51%) in RPBE. RPBE has no dispersion term, so can put a state that dispersion binds, as it does a large adsorbed molecule, far too high. The methods' agreement is therefore also counted without it. A value “on a cluster” is a hybrid's on the slab, corrected to the named method on a cluster that is cut from it, and so isn't independent of that hybrid's."], "members": [{"member": "SiMe₂(NMe₂)₂", "r²SCAN+rVV10": 1.05, "CCSD(T) on a cluster": 1.4, "HSE06-D3(BJ)": 1.19, "rev-vdW-DF2": 0.91, "RPBE": 1.05, "ωB97M-V": 1.39}, {"member": "SiMe₃(NMe₂)", "note": "Its own record lists a doubt.", "r²SCAN+rVV10": 0.83, "CCSD(T) on a cluster": 1.25, "HSE06-D3(BJ)": 0.99, "rev-vdW-DF2": 0.67, "RPBE": 0.87, "ωB97M-V": 1.24}], "agreement": {"margin": 0.03, "all methods but CCSD(T) on a cluster and RPBE": {"on_each_member's_sign": {"agree": 2, "disagree": 0}, "on_each_pair's_order": {"agree": 1, "disagree": 0}}, "all methods": {"on_each_member's_sign": {"agree": 2, "disagree": 0}, "on_each_pair's_order": {"agree": 1, "disagree": 0}}, "HSE06-D3(BJ) against r²SCAN+rVV10": {"on_each_member's_sign": {"agree": 2, "disagree": 0}, "on_each_pair's_order": {"agree": 1, "disagree": 0}, "mean_difference": 0.15, "mean_absolute_difference_as_percent_of_the_mean_size": 16.0, "mean_absolute_difference_in_changes_between_members_as_percent_of_their_mean_size": 9.1}, "rev-vdW-DF2 against r²SCAN+rVV10": {"on_each_member's_sign": {"agree": 2, "disagree": 0}, "on_each_pair's_order": {"agree": 1, "disagree": 0}, "mean_difference": -0.15, "mean_absolute_difference_as_percent_of_the_mean_size": 16.0, "mean_absolute_difference_in_changes_between_members_as_percent_of_their_mean_size": 9.1}, "ωB97M-V against r²SCAN+rVV10": {"on_each_member's_sign": {"agree": 2, "disagree": 0}, "on_each_pair's_order": {"agree": 1, "disagree": 0}, "mean_difference": 0.375, "mean_absolute_difference_as_percent_of_the_mean_size": 39.9, "mean_absolute_difference_in_changes_between_members_as_percent_of_their_mean_size": 31.8}, "CCSD(T) on a cluster against r²SCAN+rVV10": {"on_each_member's_sign": {"agree": 2, "disagree": 0}, "on_each_pair's_order": {"agree": 1, "disagree": 0}, "mean_difference": 0.385, "mean_absolute_difference_as_percent_of_the_mean_size": 41.0, "mean_absolute_difference_in_changes_between_members_as_percent_of_their_mean_size": 31.8}, "RPBE against r²SCAN+rVV10": {"on_each_member's_sign": {"agree": 2, "disagree": 0}, "on_each_pair's_order": {"agree": 1, "disagree": 0}, "mean_difference": 0.02, "mean_absolute_difference_as_percent_of_the_mean_size": 2.1, "mean_absolute_difference_in_changes_between_members_as_percent_of_their_mean_size": 18.2}}}, {"quantity": "the adsorption energy, in eV", "methods_and_checks": ["Plane-wave PAW DFT on slabs in the DFT code, with no zero-point terms. A learned potential proposed the structures, r²SCAN+rVV10 converged them, and any other method is a single point on those. This sort of step hasn't been checked against measurements. Where 17 of our saddles' energies from the gas were set against experiments, mostly for small molecules on silicon and metals, r²SCAN+rVV10 was off by 0.38 eV on average (70% of their mean size), and too low in 16. On the same structures the error was 0.30 eV (55%) in rev-vdW-DF2, 0.28 eV (51%) in RPBE. RPBE has no dispersion term, so can put a state that dispersion binds, as it does a large adsorbed molecule, far too high. The methods' agreement is therefore also counted without it. A value “on a cluster” is a hybrid's on the slab, corrected to the named method on a cluster that is cut from it, and so isn't independent of that hybrid's."], "members": [{"member": "SiMe₂(NMe₂)₂", "r²SCAN+rVV10": -0.05, "CCSD(T) on a cluster": 0.02, "HSE06-D3(BJ)": -0.02, "rev-vdW-DF2": -0.05, "RPBE": 0.05, "ωB97M-V": 0.05}, {"member": "SiMe₃(NMe₂)", "note": "Its own record lists a doubt.", "r²SCAN+rVV10": -0.02, "CCSD(T) on a cluster": -0.01, "HSE06-D3(BJ)": -0.01, "rev-vdW-DF2": -0.02, "RPBE": 0.01, "ωB97M-V": 0.0}], "agreement": {"margin": 0.03, "all methods but CCSD(T) on a cluster and RPBE": {"on_each_member's_sign": {"agree": 0, "disagree": 1, "too_close_to_tell": 1}, "on_each_pair's_order": {"agree": 0, "disagree": 0, "too_close_to_tell": 1}}, "all methods": {"on_each_member's_sign": {"agree": 0, "disagree": 1, "too_close_to_tell": 1}, "on_each_pair's_order": {"agree": 0, "disagree": 0, "too_close_to_tell": 1}}, "HSE06-D3(BJ) against r²SCAN+rVV10": {"on_each_member's_sign": {"agree": 0, "disagree": 0, "too_close_to_tell": 2}, "on_each_pair's_order": {"agree": 0, "disagree": 0, "too_close_to_tell": 1}, "mean_difference": 0.02, "mean_absolute_difference_as_percent_of_the_mean_size": 57.1, "mean_absolute_difference_in_changes_between_members_as_percent_of_their_mean_size": 66.7}, "rev-vdW-DF2 against r²SCAN+rVV10": {"on_each_member's_sign": {"agree": 1, "disagree": 0, "too_close_to_tell": 1}, "on_each_pair's_order": {"agree": 0, "disagree": 0, "too_close_to_tell": 1}, "mean_difference": 0.0, "mean_absolute_difference_as_percent_of_the_mean_size": 0.0, "mean_absolute_difference_in_changes_between_members_as_percent_of_their_mean_size": 0.0}, "ωB97M-V against r²SCAN+rVV10": {"on_each_member's_sign": {"agree": 0, "disagree": 1, "too_close_to_tell": 1}, "on_each_pair's_order": {"agree": 0, "disagree": 0, "too_close_to_tell": 1}, "mean_difference": 0.06, "mean_absolute_difference_as_percent_of_the_mean_size": 171.4, "mean_absolute_difference_in_changes_between_members_as_percent_of_their_mean_size": 266.7}, "CCSD(T) on a cluster against r²SCAN+rVV10": {"on_each_member's_sign": {"agree": 0, "disagree": 0, "too_close_to_tell": 2}, "on_each_pair's_order": {"agree": 0, "disagree": 0, "too_close_to_tell": 1}, "mean_difference": 0.04, "mean_absolute_difference_as_percent_of_the_mean_size": 114.3, "mean_absolute_difference_in_changes_between_members_as_percent_of_their_mean_size": 200.0}, "RPBE against r²SCAN+rVV10": {"on_each_member's_sign": {"agree": 0, "disagree": 1, "too_close_to_tell": 1}, "on_each_pair's_order": {"agree": 0, "disagree": 0, "too_close_to_tell": 1}, "mean_difference": 0.065, "mean_absolute_difference_as_percent_of_the_mean_size": 185.7, "mean_absolute_difference_in_changes_between_members_as_percent_of_their_mean_size": 233.3}}}, {"quantity": "the reaction energy, in eV", "methods_and_checks": ["Plane-wave PAW DFT on slabs in the DFT code, with no zero-point terms. A learned potential proposed the structures, r²SCAN+rVV10 converged them, and any other method is a single point on those. This sort of step hasn't been checked against measurements. Where 17 of our saddles' energies from the gas were set against experiments, mostly for small molecules on silicon and metals, r²SCAN+rVV10 was off by 0.38 eV on average (70% of their mean size), and too low in 16. On the same structures the error was 0.30 eV (55%) in rev-vdW-DF2, 0.28 eV (51%) in RPBE. RPBE has no dispersion term, so can put a state that dispersion binds, as it does a large adsorbed molecule, far too high. The methods' agreement is therefore also counted without it. A value “on a cluster” is a hybrid's on the slab, corrected to the named method on a cluster that is cut from it, and so isn't independent of that hybrid's."], "members": [{"member": "SiMe₂(NMe₂)₂", "r²SCAN+rVV10": -0.65, "CCSD(T) on a cluster": -0.55, "HSE06-D3(BJ)": -0.57, "rev-vdW-DF2": -0.78, "RPBE": -0.94, "ωB97M-V": -0.48}, {"member": "SiMe₃(NMe₂)", "note": "Its own record lists a doubt.", "r²SCAN+rVV10": -0.65, "CCSD(T) on a cluster": -0.48, "HSE06-D3(BJ)": -0.58, "rev-vdW-DF2": -0.75, "RPBE": -0.99, "ωB97M-V": -0.4}], "agreement": {"margin": 0.03, "all methods but CCSD(T) on a cluster and RPBE": {"on_each_member's_sign": {"agree": 2, "disagree": 0}, "on_each_pair's_order": {"agree": 0, "disagree": 0, "too_close_to_tell": 1}}, "all methods": {"on_each_member's_sign": {"agree": 2, "disagree": 0}, "on_each_pair's_order": {"agree": 0, "disagree": 1}}, "HSE06-D3(BJ) against r²SCAN+rVV10": {"on_each_member's_sign": {"agree": 2, "disagree": 0}, "on_each_pair's_order": {"agree": 0, "disagree": 0, "too_close_to_tell": 1}, "mean_difference": 0.075, "mean_absolute_difference_as_percent_of_the_mean_size": 11.5, "mean_absolute_difference_in_changes_between_members_as_percent_of_their_mean_size": null}, "rev-vdW-DF2 against r²SCAN+rVV10": {"on_each_member's_sign": {"agree": 2, "disagree": 0}, "on_each_pair's_order": {"agree": 0, "disagree": 0, "too_close_to_tell": 1}, "mean_difference": -0.115, "mean_absolute_difference_as_percent_of_the_mean_size": 17.7, "mean_absolute_difference_in_changes_between_members_as_percent_of_their_mean_size": null}, "ωB97M-V against r²SCAN+rVV10": {"on_each_member's_sign": {"agree": 2, "disagree": 0}, "on_each_pair's_order": {"agree": 0, "disagree": 0, "too_close_to_tell": 1}, "mean_difference": 0.21, "mean_absolute_difference_as_percent_of_the_mean_size": 32.3, "mean_absolute_difference_in_changes_between_members_as_percent_of_their_mean_size": null}, "CCSD(T) on a cluster against r²SCAN+rVV10": {"on_each_member's_sign": {"agree": 2, "disagree": 0}, "on_each_pair's_order": {"agree": 0, "disagree": 0, "too_close_to_tell": 1}, "mean_difference": 0.135, "mean_absolute_difference_as_percent_of_the_mean_size": 20.8, "mean_absolute_difference_in_changes_between_members_as_percent_of_their_mean_size": null}, "RPBE against r²SCAN+rVV10": {"on_each_member's_sign": {"agree": 2, "disagree": 0}, "on_each_pair's_order": {"agree": 0, "disagree": 0, "too_close_to_tell": 1}, "mean_difference": -0.315, "mean_absolute_difference_as_percent_of_the_mean_size": 48.5, "mean_absolute_difference_in_changes_between_members_as_percent_of_their_mean_size": null}}}]}